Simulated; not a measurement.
{"formula": "NaCu2AsSe4", "space_group": "I-42m", "property": "orbital make-up of the electronic states", "method": {"name": "r²SCAN, with Löwdin's projections of the states", "program": "our DFT code", "known_error": "In our tests on 61 crystals, our DFT code and VASP agreed within 0.05 eV on a centre and 1 point on a share nine times in ten, but another choice of orbitals often changes a share by 10 to 60% of itself, and typically moves a centre by 0.1 eV, or by 0.3 for an early metal's d and 0.7 for a metal's p."}, "notes": ["Our DFT code projects the states on free atoms' orbitals, made orthogonal by Löwdin's method, and our own script averages over energy, so counts and shares are approximate.", "A shell's centre is the mean energy of the middle 80% of its filled states, over all its element's atoms, and its marks are the means around their 10% and 90% points. Its count includes its share of the bonds, so a formally empty shell has one too.", "Energies are from the valence-band top, and states are counted down to −12 eV, or −17 for As 4s, As 4p and Se 4p. A shell may have gaps between its marks, so its centre is a mean and needn't be a level. Weight in a distant band can pull a mark far out, and the centre too.", "The shares of the highest filled and the lowest empty state are means over any states that are degenerate with them. Those within 0.3 eV can differ, since a flatter band nearby can outweigh that state.", "The rest of the states lies in shells that aren't named, such as most elements' outer s, or in no orbital, as between the atoms. Most metals' empty p shells aren't projected on, so their neighbours' counts and shares take in part of that weight.", "These states are calculated without spin–orbit coupling, which would split Se 4p.", "The remaining notes are on the crystal's structure and ground state.", "r²SCAN puts Cu's and Ag's filled d levels too high, so such a compound's gap is typically 0.6 to 1.1 eV too narrow, and can close."], "structure": {"cell": {"a": 6.095, "c": 10.146}, "sites": [["Na", "2a", 0, 0, 0], ["Cu", "4d", 0, 0.5, 0.25], ["As", "2b", 0, 0, 0.5], ["Se", "8i", 0.2193, 0.2193, 0.3573]], "relaxed_in": "r²SCAN", "starting_structure": "a calculated one from the Alexandria database"}, "values": {"filled_shells": {"Cu 3d": {"electrons_per_atom": 9.7, "centre_eV": -1.94, "lower_mark_eV": -3.5, "upper_mark_eV": -0.8}, "As 4s": {"electrons_per_atom": 1.6, "centre_eV": -12.59, "lower_mark_eV": -15.5, "upper_mark_eV": -7.5}, "As 4p": {"electrons_per_atom": 2.9, "centre_eV": null, "lower_mark_eV": null, "upper_mark_eV": -2.3}, "Se 4p": {"electrons_per_atom": 4.7, "centre_eV": -3.24, "lower_mark_eV": -5.7, "upper_mark_eV": -0.7}}, "shares_within_0.3_eV_of_the_valence_band_top_percent": {"Se 4p": 53, "Cu 3d": 41, "As 4p": 1, "As 4s": 1, "the rest": 4}, "shares_within_0.3_eV_of_the_conduction_band_bottom_percent": {"Se 4p": 68, "As 4s": 19, "Cu 3d": 4, "the rest": 8}, "shares_of_the_highest_filled_state_percent": {"Se 4p": 54, "Cu 3d": 39, "As 4p": 2, "the rest": 4}, "shares_of_the_lowest_empty_state_percent": {"Se 4p": 46, "As 4s": 15, "Cu 3d": 1, "the rest": 39}}, "ground_state": {"method": "r²SCAN", "program": "our DFT code", "energy_above_hull_meV_per_atom": 47, "magnetic_order": "none"}, "notes_on_the_results": {"notes": ["Part of As 4p lies far down, among the s bands, which pull its lower mark down to −13.6 eV, and can pull its centre too, which comes out at −6.07 eV, so neither is given as a value."]}, "run_times": {"this_property": ["Our DFT code, r²SCAN single point with density of states (8 atoms, 6×6×6 k-mesh, 11×11×11 k-mesh for the density of states): 20 s on 16 vCPUs (Intel Xeon)."]}}